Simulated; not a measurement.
{"formula": "KZn(HPO4)(H2PO4)·H2O", "space_group": "P-1", "property": "dielectric response", "method": {"name": "r²SCAN perturbation theory, at 0 K", "program": "dft"}, "notes": ["Any group that turns in the real crystal, and would add to the static permittivity, is held here in one orientation.", "The indices and the reflectance, at normal incidence, hold well below the gap and above the vibrations, and the polarisability is by Clausius and Mossotti's relation. A single permittivity is a mean over directions, and the single index and the reflectance follow from the mean electronic permittivity. The principal indices are listed lowest first, and the birefringence is their spread.", "Tensors have x along a and y in the plane of a and b, and a Born tensor is that of the atom at its site's listed position, with a row for each direction of the field. An element's sites are numbered in the structure's order.", "The listed frequencies are harmonic, at Γ and transverse, with each degenerate set given once. Stability away from Γ wasn't calculated.", "The remaining notes are on the crystal's structure and ground state.", "The gap in r²SCAN is typically 20 to 30% too narrow, by our tests."], "caution": "Some of these results are doubtful; see the notes after them.", "structure": {"cell": {"a": 7.576, "b": 7.809, "c": 7.928, "alpha": 64.64, "beta": 84.81, "gamma": 72.64}, "sites": [["K", "2i", 0.1374, 0.2776, 0.2202], ["Zn", "2i", 0.2595, 0.7321, 0.03], ["H", "2i", 0.1429, 0.7861, 0.4314], ["H", "2i", 0.2034, 0.4209, 0.5703], ["H", "2i", 0.4436, 0.8323, 0.2748], ["H", "2i", 0.4729, 0.7977, 0.542], ["H", "2i", 0.4576, 0.0203, 0.7318], ["P", "2i", 0.0804, 0.1792, 0.7405], ["P", "2i", 0.3799, 0.5488, 0.7452], ["O", "2i", 0.0298, 0.6993, 0.1578], ["O", "2i", 0.0479, 0.9007, 0.3351], ["O", "2i", 0.1615, 0.3122, 0.5608], ["O", "2i", 0.2359, 0.0036, 0.86], ["O", "2i", 0.2594, 0.5655, 0.9068], ["O", "2i", 0.2623, 0.585, 0.5807], ["O", "2i", 0.436, 0.932, 0.3218], ["O", "2i", 0.4747, 0.6546, 0.1865], ["O", "2i", 0.4843, 0.7133, 0.6812]], "relaxed_in": "r²SCAN", "starting_structure": "a measured one from the Crystallography Open Database"}, "values": {"static_permittivity": 5.98, "electronic_permittivity": 2.34, "ionic_permittivity": 3.64, "refractive_index": 1.53, "principal_refractive_indices": [1.52, 1.526, 1.546], "birefringence": 0.025, "reflectance_below_the_gap": 0.044, "electronic_polarisability_Å3_per_formula_unit": 14.9, "static_permittivity_tensor": [[5.83, -0.39, -0.14], [-0.39, 6.02, 0.15], [-0.14, 0.15, 6.09]], "electronic_permittivity_tensor": [[2.33, -0.02, 0.03], [-0.02, 2.34, -0.02], [0.03, -0.02, 2.36]], "born_charges_e": [{"site": "K", "mean": 1.23, "tensor": [[1.24, 0.02, 0], [0.03, 1.27, 0.01], [0.01, 0, 1.18]]}, {"site": "Zn", "mean": 2.08, "tensor": [[2.02, -0.19, 0.09], [-0.22, 2.09, -0.07], [0.01, 0.03, 2.14]]}, {"site": "H1", "mean": 0.83, "tensor": [[0.76, -0.46, 0.58], [-0.24, 0.56, -0.36], [0.54, -0.64, 1.18]]}, {"site": "H2", "mean": 0.88, "tensor": [[1.0, 0.9, 0.04], [0.69, 1.32, 0.03], [-0.01, -0.05, 0.32]]}, {"site": "H3", "mean": 0.6, "tensor": [[0.39, 0.13, 0.07], [0.17, 1.0, 0.23], [0.07, 0.25, 0.41]]}, {"site": "H4", "mean": 0.77, "tensor": [[0.35, 0.05, -0.26], [0.03, 0.39, -0.27], [-0.06, -0.22, 1.58]]}, {"site": "H5", "mean": 0.54, "tensor": [[0.82, 0.04, -0.22], [0.01, 0.44, -0.03], [-0.23, -0.03, 0.37]]}, {"site": "P1", "mean": 3.24, "tensor": [[3.26, -0.33, -0.24], [-0.36, 3.23, -0.46], [0.33, 0.16, 3.23]]}, {"site": "P2", "mean": 3.3, "tensor": [[3.22, -0.31, 0.41], [-0.29, 3.23, 0.43], [-0.14, -0.11, 3.46]]}, {"site": "O1", "mean": -1.54, "tensor": [[-1.52, 0.46, 0.46], [0.4, -1.66, -0.36], [0.4, -0.49, -1.43]]}, {"site": "O2", "mean": -1.41, "tensor": [[-1.63, -0.11, -0.6], [-0.1, -1.16, 0.07], [-0.72, 0.05, -1.44]]}, {"site": "O3", "mean": -1.47, "tensor": [[-1.53, -0.59, 0.52], [-0.51, -1.44, 0.37], [0.31, 0.19, -1.45]]}, {"site": "O4", "mean": -1.58, "tensor": [[-1.44, 0.44, -0.12], [0.43, -1.77, 0.76], [-0.18, 0.61, -1.54]]}, {"site": "O5", "mean": -1.59, "tensor": [[-1.27, 0.2, 0.24], [0.27, -1.65, -0.73], [0.35, -0.6, -1.84]]}, {"site": "O6", "mean": -1.71, "tensor": [[-1.77, -0.25, -0.89], [-0.32, -1.46, -0.16], [-0.62, 0.19, -1.91]]}, {"site": "O7", "mean": -1.11, "tensor": [[-0.97, -0.13, 0.12], [-0.1, -1.12, 0.07], [0.03, 0.05, -1.23]]}, {"site": "O8", "mean": -1.64, "tensor": [[-1.59, 0.54, -0.53], [0.53, -1.99, 0.18], [-0.47, 0.2, -1.36]]}, {"site": "O9", "mean": -1.42, "tensor": [[-1.33, -0.4, 0.32], [-0.41, -1.27, 0.28], [0.39, 0.41, -1.67]]}], "infrared_active_frequencies_cm-1": [78, 84, 99, 104, 109, 117, 124, 128, 137, 158, 190, 214, 225, 254, 257, 280, 283, 331, 379, 396, 435, 456, 491, 519, 534, 547, 557, 562, 593, 726, 769, 897, 909, 922, 931, 959, 997, 1019, 1062, 1076, 1088, 1167, 1282, 1323, 1347, 1666, 2626, 2798, 2885, 3409, 3579], "permittivity_that_each_adds": [0.29, 0.51, 0.08, 0.4, 0.07, 0.22, 0.1, 0.21, 0.07, 0.1, 0.07, 0.01, 0.03, 0.11, 0.11, 0.21, 0.07, 0.11, 0.06, 0.01, 0.01, 0.01, 0.03, 0.03, 0.0, 0.01, 0.02, 0.05, 0.05, 0.01, 0.01, 0.04, 0.01, 0.02, 0.02, 0.06, 0.02, 0.03, 0.12, 0.01, 0.08, 0.01, 0.01, 0.02, 0.0, 0.01, 0.04, 0.02, 0.04, 0.01, 0.0], "other_optical_frequencies_cm-1": [37, 70, 74, 81, 90, 94, 99, 109, 113, 119, 127, 136, 160, 198, 222, 226, 243, 272, 275, 292, 332, 364, 389, 429, 450, 509, 513, 541, 545, 563, 577, 591, 740, 768, 902, 914, 922, 929, 988, 1006, 1022, 1043, 1055, 1122, 1143, 1277, 1339, 1360, 1668, 2573, 2819, 2866, 3411, 3578], "highest_polar_longitudinal_frequency_cm-1": 3591}, "ground_state": {"method": "r²SCAN", "program": "dft", "energy_above_hull_meV_per_atom": 0, "magnetic_order": "none"}, "notes_on_the_results": {"notes": ["Of the 3.64 that the ions add to the mean permittivity, 0.51 comes from the vibration at 84 cm⁻¹ (kinetic energy 74% K and 14% O) and 0.40 from that at 104 cm⁻¹ (60% K and 36% O). The lowest vibration that adds 0.1 or more is at 78 cm⁻¹ (47% K and 40% O), and adds 0.29. The polar vibrations' mean frequency, weighted by what each adds and taken over inverse squares, is 126 cm⁻¹.", "The lowest optical vibration's kinetic energy is 63% O, 14% K and 13% Zn, and the highest one's 94% H.", "A proton lies in a short hydrogen bond, which harmonic vibrations describe poorly.", "The structure's symmetry forbids piezoelectricity.", "The remaining notes are on the crystal's structure and ground state.", "Learned potentials relaxed some other structures of this formula and put them higher, and DFT didn't calculate them, so one may still be lower."], "on_the_method": {"known_error": "In our tests against measurements, in r²SCAN, electronic permittivities of main-group and closed-shell compounds were typically 4% too high (65 crystals), and static ones under 20 were 4% off (85, mostly measured at room temperature), but no tested crystal was molecular or hydrogen-bonded."}}, "run_times": {"this_property": ["r²SCAN DFPT Γ-point phonons, permittivity and Born charges with their ground state (36 atoms, 3×3×3 k-mesh, further k-points of its own for the field's response): 3.2 min on 16 vCPUs (Intel Xeon)."]}}